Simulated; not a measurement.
{"formula": "PaOTe", "space_group": "P4/nmm", "property": "relaxed structure and formation energy", "method": {"name": "r²SCAN+rVV10", "program": "dft", "known_error": "On compounds of Pa to Cm in our tests, with or without rVV10, it missed over 50 measured formation enthalpies by 0.07 to 0.08 eV per atom and 147 volumes by 2.2% on average. Its competing phases and elements may have used any of our builds. Put on one zero, their energies agreed within 0.13 meV per atom in nine of ten, but about one magnetic run in fifty ended in another state."}, "notes": ["A learned potential took the relaxation's first steps, and DFT finished it. No distortion of lower symmetry was looked for, except any that an order of spins or orbitals brings, so the crystal may be unstable against one.", "The values with spin–orbit coupling rest on a further run, with no atom moved and the spins started along c. All the others leave it out. With Pa to Cm we haven't tested the coupling's effect on the formation energy against measurement, and it can differ much between functionals and between programs.", "The hull is built from a list of measured and predicted phases of these elements, in the same method. Most of those were relaxed by a learned potential and then loosely by DFT, which in a few left the potential's cell as it was.", "In our tests the cohesive energies of Th to Cm missed by up to 1 eV per atom.", "The states at the Fermi level are averaged over about 0.1 eV.", "Our list of phases has no other structure of this formula, so none was compared.", "Few compounds of Pa have been made, so a missing competing phase is likelier than usual.", "A partly filled 5f shell has several states in r²SCAN, and a calculation can end in one that is up to 0.1 eV per atom above the lowest, with another gap and another ranking of the magnetic orders. In our tests, r²SCAN's volumes for metals with moments on uranium, plutonium or americium ran from 6% too small to 15% too large.", "Protactinium has no stable isotope, so this crystal is radioactive.", "DFT can miss strong correlation in the 5f bands of protactinium, so the real states at the Fermi level may be quite different.", "Without a U, r²SCAN+rVV10 can turn an insulating oxide or halide with moments into a metal.", "r²SCAN+rVV10 can give a metal moments that are too large, or that the real one lacks, and can choose the wrong order."], "caution": "Some of these results are doubtful; see the notes after them.", "structure": {"origin_choice": 2, "cell": {"a": 3.928, "c": 8.478}, "sites": [["Pa", "2c", 0.25, 0.25, 0.1537], ["O", "2a", 0.75, 0.25, 0], ["Te", "2c", 0.25, 0.25, 0.6567]], "relaxed_in": "r²SCAN+rVV10", "before_relaxation": {"source": "a calculated one from the Alexandria database", "space_group": "P4/nmm", "origin_choice": 2, "cell": {"a": 3.917, "c": 8.85}, "sites": [["Pa", "2c", 0.25, 0.25, 0.148], ["O", "2a", 0.75, 0.25, 0], ["Te", "2c", 0.25, 0.25, 0.6668]]}}, "values": {"formation_energy_eV_per_atom": -2.516, "energy_above_hull_meV_per_atom": 0, "cohesive_energy_eV_per_atom": 6.59, "band_gap_eV": 0.0, "states_at_fermi_level_per_eV_per_atom": 0.47, "unenhanced_sommerfeld_coefficient_mJ_per_K2_per_mol_of_atoms": 1.1, "density_g_per_cm3": 9.51, "volume_Å3_per_atom": 21.8, "magnetic_order": "ferromagnetic", "kind_of_order_is_decided_in_this_method": true, "net_moment_μB_per_formula_unit": 0.99, "formation_energy_with_spin_orbit_eV_per_atom": -2.522, "band_gap_with_spin_orbit_eV": 0.0, "states_at_fermi_level_with_spin_orbit_per_eV_per_atom": 0.93, "dimensions_of_bonding": 2, "is_polar": false, "nearest_neighbours_Å": {"Pa–O": 2.36, "Pa–Te": 3.21}, "neighbours": {"Pa": "4 O at 2.36 Å and 4 Te at 3.21 Å [PaO₄Te₄ square antiprism; 2 more Te at 4.21 to 4.26 Å]", "O": "4 Pa at 2.36 Å", "Te": "4 Pa at 3.21 Å"}, "shortest_distances_of_other_pairs_Å": {"Pa–Pa": 3.81}, "lowest_mixture_of_other_formulas": [{"formula": "PaO2", "space_group": "Fm-3m", "share_of_atoms": 0.5, "formation_energy_eV_per_atom": -3.884, "structure_is_from": "the Materials Project"}, {"formula": "PaTe2", "space_group": "Immm", "share_of_atoms": 0.5, "formation_energy_eV_per_atom": -1.044, "structure_is_by_analogy": true}], "energy_above_that_mixture_meV_per_atom": -52}, "notes_on_the_results": {"notes": ["Through its 4 O and 4 Te, Pa shares faces with 4 Pa, edges with 4 Pa, and corners with 4 Pa.", "The strongest bonds, judged by their lengths, form layers, and the shortest contact between those is Te–Te at 3.84 Å.", "The formation energy is relative to tetragonal Pa, O₂ molecules and trigonal Te.", "The moments on protactinium are the spins alone, without the orbital moment, which opposes the spin and is usually as large or larger. The real moments on protactinium, and their order, may be quite different, and in many such metals they vanish.", "Spin–orbit coupling's change in the states at the Fermi level is so large that it may come from a sharp peak in the density of states, and is then unreliable."]}, "run_times": {"relaxation_and_ground_state": ["The learned potential PET-MAD, first guess at the structure, which DFT may not use (6 atoms): 19 s on 4 vCPUs (Intel Xeon).", "r²SCAN+rVV10 single point, 4 runs: from 11 s (6 atoms, 64 k-points, spin-polarised) to 22 s (12 atoms, 36 k-points, spin-polarised) on 4 vCPUs (Intel Xeon), summing to 66 s.", "r²SCAN+rVV10 single point, 2 runs (spin-polarised, light settings): 14 s (12 atoms, 150 k-points) and 47 s (24 atoms, 96 k-points) on 16 vCPUs (Intel Xeon).", "r²SCAN+rVV10 relaxation, 7 runs (spin-polarised): from 19 s (6 atoms, 294 k-points, 8 steps) to 1.8 min (24 atoms, 90 k-points, 7 steps) on 16 vCPUs, summing to 6.4 min.", "r²SCAN+rVV10 single point, 4 runs (6 atoms, spin-polarised, light settings): from 40 s (294 k-points) to 48 s (392 k-points) on 4 vCPUs (Intel Xeon), summing to 2.9 min.", "r²SCAN+rVV10 single point, 3 runs (12 atoms, spin-polarised, light settings): from 15 s (196 k-points) to 2.8 min (192 k-points) on 16 vCPUs (Intel Xeon), summing to 3.3 min.", "r²SCAN+rVV10 relaxation, 2 runs (6 atoms, spin-polarised): 79 s (648 k-points, 4 steps) and 2.1 min (768 k-points, 7 steps) on 16 vCPUs (Intel Xeon).", "r²SCAN+rVV10 single point with band energies, 2 runs (6 atoms, 768 k-points, spin-polarised): 27 s (bands at 7 k-points) and 34 s (bands at 164 k-points) on 16 vCPUs (Intel Xeon).", "r²SCAN+rVV10 single point with density of states (6 atoms, 144 k-points, 1,152-point k-mesh for the density of states, spin-polarised): 23 s on 16 vCPUs (Intel Xeon).", "r²SCAN+rVV10+SOC single point with density of states (6 atoms, 144 k-points, 1,152-point k-mesh for the density of states): 25 s on 16 vCPUs (Intel Xeon).", "Together these used 4.5 vCPU-hours."]}}